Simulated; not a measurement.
{"film": "amorphous InGaZnO₄ of low density (5.24 g/cm³)", "defect": "one added H", "method": "Plane-wave PAW DFT in VASP 6.6.1, with the potentials In_d, Ga_d_GW, Zn, O and H, at 450 eV, in a periodic amorphous cell of about 72 metal atoms, made self-consistent at the one k-point (¼, ¼, ¼). Each run begins with a rough one in PBEsol, which in a charged cell gives a BRMIX warning, as it starts from neutral atoms. Every run is a single point at a structure that r²SCAN relaxed in our DFT code, in a cell that a learned potential had quenched. A defect's structure is a minimum from a search about one site. It needn't be the lowest there, nor its charge the stable one. The cell has one defect for about 100 O, and a uniform background cancels any charge. Its O are matched to the perfect film's by the least movement, which also names any vacant site, and a distance from the defect is from the nearest of that site and its H. r²SCAN and LAK are meta-GGAs, and HSE06 is a screened hybrid. A shift is a core electron's binding energy, as XPS sees it, less its element's mean in the perfect cell. An initial-state shift has no hole, and is that of the depth of r²SCAN's 1s level, for the metals too. A shift with the hole comes from the cost in total energy of taking an electron from one atom's O 1s, In 3d, Ga 2p or Zn 2p shell and out of the cell, while the valence electrons relax, without spin, and the atoms and the other core electrons are held. That cost less the 1s level's depth is set against its mean over eight O, or two atoms of that metal, drawn at random from the perfect cell, and the difference is added to the initial-state shift. A defect's cell is aligned with the perfect one on the levels of the half of the atoms that lie furthest from the defect. The atoms described are any hydroxyl's O, the nearest metal to any H on metal and, where electrons are trapped, the nearby metal or pair of metals whose spheres gain most s electrons in r²SCAN. Beside an H, those must also match the metals that hold the electrons in our DFT code. If that leaves no O or no metal, the most changed one is added, which is that within 4 Å whose 1s level the defect moves most, up or down. In, Ga and Zn count as bonded to O within 2.65, 2.35 and 2.5 Å, and to H within 2.45, 2.2 and 2.25, and H to O within 1.3.", "film's_making": "The film is modelled by 8 cubic, periodic and stoichiometric cells of 168 atoms, with no surface and no hydrogen of their own. A learned potential cooled each from a melt, at 10 K/ps from 1,900 to 700 K, in a swollen box that it then released, which left it less dense, with wider voids. r²SCAN relaxed the cells to zero pressure, though a cube keeps a shear stress of about 1 GPa, and aged them: it put a vacancy (neutral, and +2) or a proton at each O, or a hydride beside each metal atom, relaxed, undid that and relaxed again, and kept any form that was over 0.04 eV lower with no O–O or metal–metal bond. A wider search can still find lower ones. A sputtered or ALD film isn't made so, and its structure may differ.", "known_errors": "An initial-state shift can have the wrong sign beside a defect: in our first 450 or so defects, r²SCAN's hole added 0.4 to 1.0 eV at a hydroxyl, and took 0.3 to 1.0 eV from a metal with trapped electrons, 0.2 ± 0.1 from a hydride's metal and 0.1 ± 0.2 from an O beside a vacancy. Beside a charged defect that was alone, with no free carriers, the shifts would be roughly 0.2 eV higher for each positive charge and lower for each negative one, which can be 100% of them, and that isn't added. The few drawn atoms leave the zero of the shifts with a hole unsure by about 0.04 eV, or 8% of a shift of 0.5 eV. In five defects' cells, a cutoff of 600 eV or four k-points moved r²SCAN's shifts by at most 0.01 eV, or 2% of their mean size. Between gases, such shifts were within about 5% of those of PySCF with all electrons, though each metal had only two or three gases. No larger cell was tried, and no second code has repeated a film.", "lab_check": "Against hydroxyls' measured O 1s shifts in eight crystalline hydroxides and oxyhydroxides, r²SCAN's were 14% (0.16 eV) off on average, mostly too small, which passes our bar of 25%. LAK's and HSE06's were 12% off. In amorphous InGaZnO₄, ZnGa₂O₄ and ZnAl₂O₄, seven separations of O 1s from a metal's line, less the same in that metal's own oxide, were 92% (0.23 eV) off in r²SCAN, which misses that bar, though the sources themselves scatter by 0.1 to 0.3 eV. The shifts of metal–metal bonds in GaSe and InSe had the right sign and were 33% too small, but are too few for a test. No shift at a vacancy or a hydride was checked.", "series": "XPS shifts: added H atoms in amorphous InGaZnO₄ of low density (5.24 g/cm³)", "cell": {"name": "cell 5, site 151", "atoms_with_no_defect": "In24 Ga24 Zn24 O96", "side_Å": 13.19, "film's_density_g/cm³": 5.24}, "charge": "+1", "hydrogen_is": "a hydroxyl", "atoms_within_4_Å_of_the_defect_or_described_below,_by_their_numbers_in_this_cell,_xyz_in_Å": "H 168: 0.00 0.00 0.00; O 158: 0.13 0.97 0.01; O 96: -0.59 -1.70 1.21; Zn 65: -1.49 1.57 1.22; Zn 51: 0.03 -0.43 2.48; O 151: 0.50 -1.83 -1.87; In 12: 2.35 1.48 -0.05; In 10: -0.20 1.63 -2.24; O 131: 2.70 -0.83 0.15; O 81: -2.77 0.28 0.56; Ga 42: 1.67 -2.28 -0.58; O 76: -1.66 0.16 -2.41; Ga 25: -1.13 -1.55 -2.69; O 143: -0.53 1.36 2.98; In 23: -2.64 -1.95 0.81; O 103: 1.72 2.22 -1.91; O 118: -1.79 2.84 -1.42; O 152: 2.29 2.10 1.94; O 84: 1.77 -0.63 3.15; O 108: 1.72 -3.33 0.92; In 18: -3.32 1.18 -1.66; O 94: 0.84 0.30 -3.79", "about_this_form": ["A wider search in r²SCAN has since found a lower form at this site and charge.", "The film doesn't go back once this defect is undone, so its changes include a lasting rearrangement."], "atoms": [{"line": "O 1s of atom 158", "is": "a hydroxyl's O", "neighbours_(and_how_many_O_each_metal_has)": "Zn at 2.11 Å (4 O), In at 2.28 Å (6 O), In at 2.37 Å (6 O); H at 0.975 Å", "from_the_defect_Å": 0.97, "in_the_perfect_film": "Zn at 2.03 Å (4 O), Ga at 2.13 Å (5 O), In at 2.23 Å (6 O), In at 2.29 Å (6 O)", "moved_from_there_Å": 0.32, "initial-state_shift_in_r²SCAN_eV": 0.86, "of_which_the_change_from_the_perfect_film_eV": 0.85, "shift_with_the_hole_eV": {"r²SCAN": 1.44, "LAK": 1.62, "HSE06": 1.49}}, {"line": "In 3d of atom 12", "is": "the most changed metal within 4 Å", "neighbours": "O at 2.09, 2.10, 2.15, 2.28, 2.34 and 2.40 Å; nearest metal Zn at 3.17 Å", "from_the_defect_Å": 2.78, "in_the_perfect_film": "O at 2.10, 2.12, 2.15, 2.23, 2.29 and 2.38 Å; nearest metal Zn at 3.14 Å", "moved_from_there_Å": 0.11, "initial-state_shift_in_r²SCAN_eV": 0.27, "of_which_the_change_from_the_perfect_film_eV": 0.34, "shift_with_the_hole_eV": {"r²SCAN": 0.26, "LAK": 0.27, "HSE06": 0.28}}], "other_atoms_within_4_Å": {"columns": "the atom (and its neighbours), its distance from the defect in Å, its initial-state shift in r²SCAN, and the change in that from the perfect film, in eV", "rows": ["O 96 (In2Zn, was In2GaZn) 2.17 -0.12 -0.71", "Zn 65 (4 O) 2.48 0.52 -0.07", "Zn 51 (4 O) 2.52 -0.07 -0.21", "O 151 (Ga2Zn) 2.66 0.37 0.13", "In 10 (6 O) 2.78 -0.20 0.20", "O 131 (In3Ga) 2.83 0.60 0.25", "O 81 (In2GaZn) 2.84 0.45 0.02", "Ga 42 (4 O, was 5 O) 2.88 0.47 0.01", "O 76 (In2Ga) 2.93 0.09 0.06", "Ga 25 (4 O) 3.30 0.36 0.06", "O 143 (In2Zn2) 3.32 0.04 0.02", "In 23 (5 O) 3.38 0.05 -0.28", "O 103 (In3) 3.40 -0.21 0.25", "O 118 (In2Zn2) 3.64 0.12 0.01", "O 152 (In2Zn2) 3.67 0.38 0.06", "O 84 (In2Zn2) 3.67 -0.61 -0.12", "O 108 (In3Ga) 3.86 0.29 0.32", "In 18 (6 O) 3.89 0.06 0.03", "O 94 (In2Zn2) 3.90 -0.22 0.14"]}, "initial-state_shifts_in_r²SCAN_of_the_cell's_95_O_other_than_a_hydroxyl's": {"mean_change_from_the_perfect_film_of_the_12_within_4_Å_eV": 0.04, "greatest_eV": {"here": 0.97, "at_the_same_sites_in_the_perfect_film": 1.01}, "number_over_+0.8_eV": {"here": 2, "at_the_same_sites_in_the_perfect_film": 1}}, "rough_addition_to_the_shifts_beside_the_defect_if_it_were_alone,_with_no_background_or_free_carriers,_as_a_point_charge_in_the_film's_calculated_static_permittivity_eV": 0.25, "mean_seconds_for_one_hole_on_16_vCPUs,_with_the_last_two_starting_from_r²SCAN's_orbitals": {"the start in PBEsol": 248, "r²SCAN": 442, "LAK": 477, "HSE06": 2494}, "run_times": ["r²SCAN ground state, with core levels and field gradients, in VASP, 2 runs (168 to 169 atoms): 524 to 764 s each on 16 vCPUs (Intel Xeon).", "single points with a core hole in r²SCAN, then LAK, then HSE06, in VASP, 2 runs (169 atoms): 2,430 to 4,895 s each on 16 vCPUs (AMD EPYC, Intel Xeon).", "LAK ground state, with core levels and field gradients, in VASP (169 atoms): 544 s on 16 vCPUs (Intel Xeon).", "HSE06 ground state, with core levels and field gradients, in VASP (169 atoms): 3,341 s on 16 vCPUs (AMD EPYC)."]}